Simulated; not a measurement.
{"formula": "Tb3WO6(BO3)", "space_group": "P6_3", "property": "point defect", "of": {"defect": "Si on B's site"}, "method": {"name": "r²SCAN supercell at one k-point, searched from several starting structures in PBEsol, corrected for its size, and set against HSE06's band edges", "program": "VASP 6.6.1, with our DFT code for the band edges and the permittivity, and pydefect 0.10.1 for the correction"}, "notes": ["Charges from +1 to −1 were calculated, in a supercell of 84 atoms whose images lie 10.0 Å apart. There, at one mean-value k-point, away from Γ, VASP relaxed ten defect structures with PBEsol, and then, with r²SCAN, the best at each charge that the defect held. A relaxation stops, often at its first step in the second functional, once it is predicted to gain under 4 meV more in the first or 8 meV in the second, and that gain is counted. One that runs out of steps may have up to 50 meV left. The size correction (after Kumagai and Oba) uses a static permittivity of 14.2 to 15.8 by axis.", "The remaining notes are on the crystal's structure and ground state.", "Tb is calculated as trivalent, with its 4f electrons held in the core, so their moment and levels are left out. Its PAW file is pslibrary's, regenerated with an added f projector that was set by agreement with VASP.", "Tb's filled 4f level can really lie above the anions' bands, and narrow the gap greatly.", "The gap in r²SCAN is usually too narrow, unless a real 4f level lies inside it.", "The ground state's values with spin–orbit coupling are our DFT code's without it, plus the changes that VASP finds in r²SCAN, since our DFT code can't add it with our PAW files that hold 4f electrons in the core."], "caution": "Some of these results are doubtful; see the notes after them.", "values": {"host_band_gap_eV": 4.86, "stable_charges": [1, 0, -1], "transition_levels": [{"charges": "+1/0", "above_valence_band_eV": 4.0, "below_conduction_band_eV": 0.86}, {"charges": "0/-1", "above_valence_band_eV": 4.02, "below_conduction_band_eV": 0.84}], "formation_energy_with_fermi_level_at_valence_band_top_eV": {"+1": -0.71, "0": 3.28, "-1": 7.3}, "formation_energy_with_fermi_level_in_mid_gap_eV": 1.72, "growth_for_these_energies": {"favours_the_defect": "most", "chemical_potentials_from_elements_at_0_K_eV": {"Si": -2.64, "B": -1.95}, "in_equilibrium_with": ["elemental W", "solid TbBO₃ (structure by analogy)", "solid Tb₂WO₆ from the Materials Project", "solid Tb₂Si₂O₇ from the Materials Project", "solid Tb₂SiO₅ (structure by analogy)"]}, "unpaired_electrons": {"+1": 0, "0": 1, "-1": 0}, "capture_of_a_carrier": {"charge_before": 0, "captures": "hole", "zero_phonon_line_eV": 4.0, "relaxation_energy_eV": 1.64, "mean_phonon_energy_meV": 85, "huang_rhys_factor": 19.3, "classical_barrier_to_nonradiative_capture_eV": 0.85, "emission_peak_if_radiative_eV": 2.36, "emission_width_at_300_K_eV": 0.91}}, "structure": {"cell": {"a": 8.478, "c": 5.363}, "sites": [["Tb", "6c", 0.0833, 0.358, 0], ["W", "2b", "1/3", "2/3", 0.458], ["B", "2a", 0, 0, 0.3368], ["O", "6c", 0.0523, 0.181, 0.3462], ["O", "6c", 0.1337, 0.619, 0.2245], ["O", "6c", 0.1977, 0.7315, 0.6653]], "relaxed_in": "r²SCAN", "starting_structure": "a calculated one from the Materials Project"}, "ground_state": {"method": "r²SCAN", "program": "our DFT code", "energy_above_hull_meV_per_atom": 3, "magnetic_order_without_4f_moments": "none"}, "notes_on_the_results": {"notes": ["Aligned by the mean electrostatic potential, HSE06's valence-band top lies 0.74 eV below r²SCAN's, and its conduction-band bottom 0.40 eV above r²SCAN's, whose gap is 3.72 eV with the supercell's settings. These values leave out spin–orbit coupling, which narrows the ground state's gap by 0.06 eV. The 4f electrons of Tb are held in the core, so any band edge, level or trapping that they would bring is left out. Unless it is said below, a deep level stays put while those edges move, so its depth changes by that edge's shift.", "At a charge of +1, it has 3 O at 1.57 Å, where B had 3 O at 1.37 Å, and lies 0.4 Å off the site. At a charge of 0, with one unpaired electron and 59% of the atoms' spin on one Si and three O, it has 3 O at 1.61 Å, where B had 3 O at 1.37 Å, and lies 0.4 Å off the site. At a charge of −1, it has 3 O at 1.63 Å and 1 B at 1.97 Å, where B had 3 O at 1.37 Å, and lies 0.4 Å off the site.", "The competing phases have Tb only as trivalent, so a real phase with another valence could raise the defect's least cost. These energies put the crystal 3 meV per atom above its competing phases of other formulas, which is within the functional's error, so it is taken as level with them, which narrows the chemical potentials' range or fixes them.", "At a charge of 0 the defect can capture a hole from the valence-band top, which frees 4.00 eV. The atoms then move, by 3.1 amu^½ Å in mass-weighted distance, and give 1.64 eV to phonons, so the emission peaks at 2.36 eV. Of that relaxation, 0.32 eV is the correction for the cell's size, mostly for the ions' polarisation beyond it. The motion and its forces are only those within the cell. By the forces that set off that motion, the phonons' mean energy is 85 meV, and so the Huang–Rhys factor is 19. That makes the band 0.88 eV wide at half its height in the cold, and 0.91 eV at 300 K. The two states' parabolas cross 0.85 eV up, which is the classical barrier to capture without light. Any error in HSE06's gap passes into these energies. Stiff modes rule the phonons' mean energy, so the Huang–Rhys factor is a lower bound. The hole is taken from its band's edge, though by this method it first traps itself in this crystal, by 0.75 eV, which would lower the zero-phonon line by as much. In our tests in GaN, this method's emission peaks were 0.15 to 0.9 eV too low.", "O₂ is taken as no richer than at 1000 K and 1 bar, and all else is at 0 K. With the Fermi level less than 0.71 eV above the valence-band top its energy is below zero, so it would form until it had pushed the Fermi level back. The supercell's shape and volume were held, and the strain around this Si reaches its images, so the formation energies may be too high or too low.", "The charge 0 is stable by only 0.01 eV, which is within this method's error, so it may not be stable at all. Only the nearest neighbours are listed, so longer bonds may be left out. In such a compound of W, HSE06's gap may be too wide as well as too narrow, and the levels' depths err with it. The edges' error also passes into the formation energies of charged states, and of those with a shallow or localised carrier."], "on_the_method": {"known_error": "Twenty donors' levels were 0.15 eV from measured ones on average, but the seven deeper than 0.1 eV were 0.4 off and the worst 1.4; formation energies were 0.5 eV off for Schottky and Frenkel pairs, nearly all in halides, and a like calculation of neutral oxygen vacancies was 0.8 eV off."}}, "run_times": {"this_property": ["Our DFT code, r²SCAN single point (28 atoms, 45 k-points): 21 s on 4 vCPUs (AMD EPYC).", "Our DFT code, HSE06 single point with band energies (28 atoms, 36 k-points, bands at 2 k-points): 3.3 min on 16 vCPUs (Intel Xeon).", "Our DFT code, r²SCAN single point with band energies (28 atoms, 96 k-points, bands at 4 k-points): 22 s on 4 vCPUs (Intel Xeon).", "Our DFT code, r²SCAN DFPT Γ-point phonons, permittivity and Born charges with their ground state (28 atoms, 45 k-points): 39 min on 4 vCPUs (AMD EPYC 9R45).", "pydefect, finite-size charge corrections, 11 runs: 2 to 4 s each on 4 vCPUs (AMD EPYC), summing to 31 s.", "Its runs, timed or not, include those on the perfect crystal, and any on an element, but not those behind its hull of competing phases."]}}